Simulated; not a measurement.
{"formula": "Mg2B2O5", "space_group": "P2_1/c", "property": "band gap under pressure", "method": {"name": "r²SCAN, from cells of slightly less and more volume with the shape and atoms relaxed, at 0 K", "program": "dft", "known_error": "In our tests of r²SCAN on nine mostly stiff crystals without moments, the gap's dE/d ln V was on average 1.0 eV from the measured one and its dE/dP 7 meV per GPa, though a soft crystal's error per GPa can be many times that."}, "notes": ["The remaining notes are on the crystal's structure and ground state.", "The gap in r²SCAN is typically 20 to 30% too narrow, by our tests."], "values": {"gap_slope_with_pressure_meV_per_GPa": 57.7, "gap_slope_with_log_volume_eV": -7.25, "least_direct_gap_slope_with_log_volume_eV": -7.36, "hydrostatic_bulk_modulus_GPa": 126}, "structure": {"cell": {"a": 9.197, "b": 3.109, "c": 12.393, "beta": 104.95}, "sites": [["Mg", "4e", 0.1025, 0.2557, 0.4372], ["Mg", "4e", 0.352, 0.7316, 0.3549], ["B", "4e", 0.1682, 0.1624, 0.6902], ["B", "4e", 0.3572, 0.6886, 0.091], ["O", "4e", 0.0549, 0.2535, 0.0978], ["O", "4e", 0.178, 0.2328, 0.2978], ["O", "4e", 0.2587, 0.7543, 0.4887], ["O", "4e", 0.2977, -0.072, 0.6814], ["O", "4e", 0.4932, 0.232, 0.3875]], "relaxed_in": "r²SCAN", "starting_structure": "a measured one from the Crystallography Open Database"}, "ground_state": {"method": "r²SCAN", "program": "dft", "energy_above_hull_meV_per_atom": 0, "band_gap_eV": 6.07, "magnetic_order": "none"}, "notes_on_the_results": {"notes": ["With 2% less and more volume (steps of 0.02 in ln V), and the shape and atoms relaxed, the pressure changes by +2.63 and −2.40 GPa, which is a bulk modulus of 126 GPa. Each 1% of volume changes a by 0.28%, b by 0.51% and c by 0.23%, and the angles too.", "The r²SCAN gap changes by +146 meV when squeezed and by −144 meV when stretched, so dE/d ln V is −7.25 eV and dE/dP is 57.7 meV per GPa.", "The least direct gap changes by +148 meV when squeezed and by −146 meV when stretched, so its dE/d ln V is −7.36 eV and its dE/dP is 58.5 meV per GPa."]}, "run_times": {"this_property": ["r²SCAN relaxation in a fixed cell, 7 runs (36 atoms, 120 k-points): from 19 s (2 steps) to 39 s (5 steps) on 16 vCPUs (AMD EPYC), summing to 3.5 min.", "r²SCAN single point with band energies, 3 runs (36 atoms, 30 k-points, bands at 41 k-points): 10 s each on 16 vCPUs (AMD EPYC), summing to 30 s.", "Together these used 65 vCPU-minutes."]}}